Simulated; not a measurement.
{"formula": "CdGeN2", "space_group": "Pna2_1", "property": "point defect", "of": {"defect": "N on Cd's site"}, "method": {"name": "HSE06 supercell at one k-point, with the atoms held where r²SCAN left them after a search in PBEsol, and corrected for its size", "program": "VASP 6.6.1, with our DFT code for the band gap and the permittivities, and pydefect 0.10.1 for the correction", "known_error": "This sort of defect wasn't checked systematically, but donors' levels deeper than 0.1 eV were 0.3 eV from measured ones on average, and anion vacancies' 0.5 eV."}, "notes": ["Charges from +3 to −3 were calculated, in a supercell of 64 atoms whose images lie 10.4 Å apart. There, at one mean-value k-point, away from Γ, VASP relaxed 31 defect structures with PBEsol, and then, with r²SCAN, the best at each charge that the defect held. A relaxation stops, often at its first step in the second functional, once it is predicted to gain under 4 meV more in the first or 8 meV in the second, and that gain is counted. One that runs out of steps may have up to 50 meV left. The size correction (after Kumagai and Oba) uses a static permittivity of 10.8 to 11.9 by axis.", "VASP then ran HSE06 on six of the defect's structures and on the perfect cell, with the atoms held. Those are the states that were stable in r²SCAN or might become so, and the hybrid hasn't tested any other charge. The valence-band top is the perfect cell's highest level, moved by r²SCAN's step from its k-point to the true top, and the gap of 2.3 eV is HSE06's by our DFT code.", "Only the nearest neighbours are listed, so longer bonds may be left out.", "The remaining notes are on the crystal's structure and ground state.", "The gap in r²SCAN is typically 20 to 30% too narrow, by our tests."], "caution": "Some of these results are doubtful; see the notes after them.", "values": {"host_band_gap_eV": 2.27, "stable_charges": null, "transition_levels": [{"charges": "+3/+1", "above_valence_band_eV": null, "below_conduction_band_eV": null}, {"charges": "+1/0", "above_valence_band_eV": null, "below_conduction_band_eV": null}]}, "structure": {"cell": {"a": 5.613, "b": 6.891, "c": 5.425}, "sites": [["Cd", "4a", 0.0789, 0.1236, 0], ["Ge", "4a", 0.0662, 0.6254, 0.0033], ["N", "4a", 0.0475, 0.5928, 0.3435], ["N", "4a", 0.1143, 0.1576, 0.4151]], "relaxed_in": "r²SCAN", "starting_structure": "a calculated one from the Materials Project"}, "ground_state": {"method": "r²SCAN", "program": "our DFT code", "energy_above_hull_meV_per_atom": 0, "magnetic_order": "none"}, "notes_on_the_results": {"notes": ["The study in r²SCAN has these doubts. A separate search, for the crystal's doping limits, found this defect lower, with a formation energy at the valence-band top of 3.02 eV at a charge of +2 and 3.61 eV at +1. So which charges are stable isn't settled, nor is any level or energy that this undercuts. The hybrid ran only on its structures, so a level beside a charge of +3, +2, +1 and 0 isn't settled here either.", "As the Fermi level rises through the gap, the defect's charge seems to go from +3 to +1, then 0. (+3/+1) isn't settled, and came out 0.82 eV above the valence-band top and 1.45 eV below the conduction-band bottom. It takes more than one electron at once (negative U), and there the charge +2 lies 0.11 eV higher. (+1/0) isn't settled, and came out 1.01 eV above the valence-band top and 1.25 eV below the conduction-band bottom. No negative state was found to be stable in the gap (though the crossing (0/−1) lies only 0.02 eV inside the conduction band).", "Counting from the valence-band top, the study from r²SCAN's energies, in the same gap, has (+3/+2) at 0.74 eV; (+2/+1) at 0.77 eV; (+1/0) at 1.09 eV. Not all of that study's levels are settled.", "At a charge of +3, it has 2 N at 1.16 to 1.22 Å, where Cd had 4 N at 2.25 to 2.27 Å (of which 2 N are now 2.88 to 3.08 Å away), and lies 1.0 Å off the site, and one N atom has moved 1.2 Å towards the defect's site. At a charge of +1, it has 2 N at 1.33 to 1.37 Å, where Cd had 4 N at 2.25 to 2.27 Å (of which 2 N are now 2.87 to 3.05 Å away), and lies 0.8 Å off the site, and one N atom has moved 0.8 Å towards the defect's site. At a charge of 0, with one unpaired electron and 65% of the atoms' spin on one N, it has 1 N at 1.19 Å, where Cd had 4 N at 2.25 to 2.27 Å (of which 3 N are now 2.81 to 3.30 Å away), and lies 1.5 Å off the site.", "At a charge of +3, HSE06 leaves a force of 2.0 eV/Å, net of any in the perfect cell, on an atom, so that state might gain up to some tenths of an eV by relaxing."]}, "run_times": {"this_property": ["Our DFT code, r²SCAN single point (16 atoms, 48 k-points): 8 s on 4 vCPUs (Intel Xeon 6975P-C).", "Our DFT code, HSE06 single point with band energies (16 atoms, 90 k-points, bands at 1 k-point): 1.9 min on 16 vCPUs (AMD EPYC).", "Our DFT code, r²SCAN single point with band energies (16 atoms, 108 k-points, bands at 4 k-points): 14 s on 4 vCPUs (AMD EPYC 9R45).", "Our DFT code, r²SCAN DFPT Γ-point phonons, permittivity and Born charges with their ground state (16 atoms, 120 k-points, further k-points of its own for the field's response): 9 s on one H100 GPU.", "pydefect, finite-size charge corrections, 39 runs: 1 to 4 s each on 4 vCPUs (AMD EPYC), summing to 89 s.", "Its runs, timed or not, include those on the perfect crystal, and the semilocal search for the defect's structures."]}}